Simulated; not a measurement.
{"formula": "CaTa2O6", "space_group": "Pm-3", "property": "Raman spectrum", "method": {"name": "harmonic modes at Γ, from force constants, Born charges and Raman tensors by perturbation theory in r²SCAN, with Placzek's formula for a powder's areas at 532 nm and 300 K, off resonance", "program": "The DFT code, with our own scripts for the modes, their symmetries and their areas", "known_error": "In our tests on 40 insulators, half of 110 measured Raman lines were met within 1.4%, and nine in ten within 7%; none of those crystals had an imaginary mode at Γ."}, "notes": ["Strongest means of largest area. Widths aren't calculated, and a narrow line may stand taller.", "Only a few kinds of bond are examined in naming a mode's motion, so it may also stretch others.", "The values leave out spin–orbit coupling.", "The remaining notes are on the crystal's structure and ground state.", "A real form can lie above another if it is made at high pressure or temperature. DFT can also misrank two forms, as r²SCAN puts rutile above anatase, and hcp Co above bcc.", "The gap in r²SCAN is typically 20 to 30% too narrow, by our tests.", "With spin–orbit coupling a gap in r²SCAN is usually too narrow, so it needn't be nearer the real one than the gap without."], "caution": "Some of these results are doubtful; see the notes after them.", "structure": {"cell": {"a": 7.781}, "sites": [["Ca", "1a", 0, 0, 0], ["Ca", "3c", 0, 0.5, 0.5], ["Ta", "8i", 0.2508, 0.2508, 0.2508], ["O", "12j", 0, 0.2226, 0.2747], ["O", "12k", 0.5, 0.2895, 0.2173]], "relaxed_in": "r²SCAN", "starting_structure": "a calculated one from the Materials Project"}, "values": {"lines_allowed_by_symmetry": 21, "strongest_line_cm-1": null, "strongest_line_percent_of_area": null, "strongest_line_efficiency_1e-9_per_cm_per_sr": null, "total_efficiency_1e-9_per_cm_per_sr": null, "lines": [{"frequency_cm-1": 42, "symmetry": "Eg", "area_percent_of_strongest": null, "kinetic_energy_and_motion": "O 98%"}, {"frequency_cm-1": 55, "symmetry": "Tg", "area_percent_of_strongest": null, "kinetic_energy_and_motion": "Ta 92%"}, {"frequency_cm-1": 64, "symmetry": "Tg", "area_percent_of_strongest": null, "kinetic_energy_and_motion": "Ta 99%"}, {"frequency_cm-1": 130, "symmetry": "Tg", "area_percent_of_strongest": null, "kinetic_energy_and_motion": "O 92%"}, {"frequency_cm-1": 179, "symmetry": "Ag", "area_percent_of_strongest": null, "kinetic_energy_and_motion": "Ta 58%, O 42%"}, {"frequency_cm-1": 190, "symmetry": "Tg", "area_percent_of_strongest": null, "kinetic_energy_and_motion": "O 68%, Ta 32%"}, {"frequency_cm-1": 207, "symmetry": "Eg", "area_percent_of_strongest": null, "kinetic_energy_and_motion": "Ta 62%, O 38%"}, {"frequency_cm-1": 235, "symmetry": "Ag", "area_percent_of_strongest": null, "kinetic_energy_and_motion": "O 93%"}, {"frequency_cm-1": 269, "symmetry": "Eg", "area_percent_of_strongest": null, "kinetic_energy_and_motion": "O 87%"}, {"frequency_cm-1": 294, "symmetry": "Tg", "area_percent_of_strongest": null, "kinetic_energy_and_motion": "Ta 67%, O 33%"}, {"frequency_cm-1": 301, "symmetry": "Tg", "area_percent_of_strongest": null, "kinetic_energy_and_motion": "O 99%"}, {"frequency_cm-1": 335, "symmetry": "Ag", "area_percent_of_strongest": null, "kinetic_energy_and_motion": "O 97%"}, {"frequency_cm-1": 357, "symmetry": "Tg", "area_percent_of_strongest": null, "kinetic_energy_and_motion": "O 99%"}, {"frequency_cm-1": 411, "symmetry": "Ag", "area_percent_of_strongest": null, "kinetic_energy_and_motion": "O 73%, Ta 27%"}, {"frequency_cm-1": 428, "symmetry": "Eg", "area_percent_of_strongest": null, "kinetic_energy_and_motion": "O 85%"}, {"frequency_cm-1": 447, "symmetry": "Ag", "area_percent_of_strongest": null, "kinetic_energy_and_motion": "O 95%"}, {"frequency_cm-1": 492, "symmetry": "Eg", "area_percent_of_strongest": null, "kinetic_energy_and_motion": "O 93%"}, {"frequency_cm-1": 544, "symmetry": "Tg", "area_percent_of_strongest": null, "kinetic_energy_and_motion": "O 100%; stretches Ta–O"}, {"frequency_cm-1": 551, "symmetry": "Tg", "area_percent_of_strongest": null, "kinetic_energy_and_motion": "O 100%; stretches Ta–O"}, {"frequency_cm-1": 648, "symmetry": "Tg", "area_percent_of_strongest": null, "kinetic_energy_and_motion": "O 100%; stretches Ta–O"}, {"frequency_cm-1": 930, "symmetry": "Tg", "area_percent_of_strongest": null, "kinetic_energy_and_motion": "O 100%; stretches Ta–O"}], "optical_modes_by_where_symmetry_allows_them": {"Raman": "5Ag + 5Eg + 11Tg", "infrared": "16Tu", "neither Raman nor infrared": "3Au + 3Eu"}, "mean_electronic_permittivity": 4.89}, "ground_state": {"method": "r²SCAN", "program": "dft", "energy_above_hull_meV_per_atom": 87, "magnetic_order": "none"}, "notes_on_the_results": {"notes": ["Its lines under 50 cm⁻¹ aren't counted among the strongest, in the shares or in the efficiencies. They lie close to the laser's own line, and their areas go nearly as the inverse square of an unsure frequency. As calculated, and in percent of the strongest line above 50 cm⁻¹, the area is 2 at 42 cm⁻¹.", "By the unsettled areas, the line of largest area above 50 cm⁻¹, at 235 cm⁻¹ and of symmetry Ag, has an efficiency of 107 × 10⁻⁹ per cm and steradian, and 30% of the area of all the lines above 50 cm⁻¹. Together, they have 354 × 10⁻⁹ per cm and steradian.", "The line at 64 cm⁻¹ is 79% as strong as the strongest, so the calculation's error could make them change places.", "No strongest line or area counts as a value, since the structure is unstable as calculated.", "In the vibration at 235 cm⁻¹, with the largest move of an atom taken as 0.1 Å, the first-order changes of length include +0.01 to +0.02 Å for Ta–O (1.97 to 1.98 Å long) and −0.06 to +0.02 Å for Ca–O (2.35 to 2.78 Å long, and changing most at 2.35).", "With a least direct gap of only 3.00 eV in r²SCAN, the Raman strengths are rough, and in our test a gap of 1.2 eV gave ZnO the wrong strongest line. They grow fast as a gap narrows, so any error in the gap shows in them, and a laser of 2.33 eV that is near the real gap, or above it, gives other strengths, by resonance.", "An imaginary frequency means that in r²SCAN the crystal would distort along that vibration. Moving the atoms along the vibration at 87i cm⁻¹ would lower the space group to Pmm2 or R3, or further, depending on how its components are combined.", "An imaginary mode, Tu at 87i cm⁻¹, isn't Raman-active, and so isn't among the lines.", "Its harmonic spectrum, by frozen waves, has a mode of 87i cm⁻¹ at Γ, so the crystal may distort at 0 K, and all of this is for the undistorted structure.", "The remaining notes are on the crystal's structure and ground state.", "The crystal lies 87 meV per atom above another structure of this formula, a measured one (COD 9012587) in space group Pnma.", "The ground state's band edges weren't searched for again with spin–orbit coupling, so its gap with that may be too wide."]}, "run_times": {"this_property": ["r²SCAN DFPT Γ-point phonons, permittivity and Born charges with their ground state (36 atoms, 32 k-points, further k-points of its own for the field's response): 2.1 min on 16 vCPUs (AMD EPYC).", "r²SCAN DFPT Raman tensors and χ⁽²⁾ with their ground state (36 atoms, 3×3×3 k-mesh, further k-points of its own for the field's response): 4.3 min on 16 vCPUs (AMD EPYC).", "Together these used 1.7 vCPU-hours."]}}